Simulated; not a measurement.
{"formula": "TlBS3", "space_group": "P2_1/c", "property": "effective masses", "method": {"name": "r²SCAN without spin–orbit coupling or phonons, as the bare bands' conductivity masses, averaged over each edge's carriers at 300 K", "program": "The DFT code and BoltzTraP2 26.3.1", "known_error": "In our tests against HSE06 with spin–orbit coupling, r²SCAN's mean masses were 8% off for the electrons of 12 semiconductors and 13% off for the holes of nine, which were mostly too light."}, "notes": ["A carrier's mass is the harmonic mean over directions.", "The distance to the next band is the least at one k-point, among the states within 0.1 eV of the edge.", "Spin–orbit coupling on its heavy atoms can change the masses markedly.", "Coordinates of k are in the reciprocal axes of the conventional cell.", "The remaining notes are on the crystal's structure and ground state.", "The gap in r²SCAN is typically 20 to 30% too narrow, by our tests.", "With spin–orbit coupling a gap in r²SCAN is usually too narrow, so it needn't be nearer the real one than the gap without."], "values": {"electron_mass_mₑ": 0.6, "electron_masses_by_direction_mₑ": {"at 6° from the normal to the bc plane": 1.1, "across that direction": 0.49}, "electron_density_of_states_mass_mₑ": 0.98, "effective_density_of_conduction_states_at_300_K_per_cm3": 2.4e+19, "conduction_bottom_at": "near k = (0.12, 0.03, 0.29)", "distance_to_the_next_conduction_band_eV": 0.11, "hole_mass_mₑ": 1.6, "hole_masses_by_direction_mₑ": {"at 11° from a": 0.96, "along b": 2.1, "at 11° from the normal to the ab plane": 2.9}, "hole_density_of_states_mass_mₑ": 1.8, "effective_density_of_valence_states_at_300_K_per_cm3": 6e+19, "valence_top_at": "Γ", "distance_to_the_next_valence_band_eV": 0.06}, "structure": {"cell": {"a": 6.954, "b": 11.937, "c": 5.796, "beta": 113.43}, "sites": [["Tl", "4e", 0.2485, 0.087, 0.2737], ["B", "4e", 0.1997, 0.7298, 0.1416], ["S", "4e", 0.0347, 0.6967, 0.7973], ["S", "4e", 0.31, 0.5962, 0.3299], ["S", "4e", 0.4441, 0.6816, 0.6694]], "relaxed_in": "r²SCAN", "starting_structure": "a measured one from the Crystallography Open Database"}, "ground_state": {"method": "r²SCAN", "program": "dft", "energy_above_hull_meV_per_atom": 8, "magnetic_order": "none"}, "run_times": {"this_property": ["r²SCAN single point with band energies, 6 runs (20 atoms, 24 k-points): from 8 s (bands at 24 k-points) to 36 s (bands at 274 k-points) on 16 vCPUs (AMD EPYC), summing to 2.1 min.", "r²SCAN single point with band energies (20 atoms, 24 k-points, bands at 1 k-point): 14 s on 4 vCPUs (AMD EPYC).", "BoltzTraP2, band interpolation and Boltzmann transport (20 atoms, 8 bands, 563 irreducible k-points): 22 s on 4 vCPUs (AMD EPYC).", "Together these used 35 vCPU-minutes."]}}